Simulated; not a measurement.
{"formula": "Ra2P7I", "space_group": "P2_1/m", "property": "relaxed structure and formation energy", "method": {"name": "r²SCAN+rVV10", "program": "dft", "known_error": "On compounds with a large volume per atom in our tests, it missed measured formation enthalpies by 0.06 eV per atom and volumes by 1.7% on average."}, "notes": ["A learned potential took the relaxation's first steps, and DFT finished it. No distortion of lower symmetry was looked for, except any that an order of spins or orbitals brings, so the crystal may be unstable against one.", "The values with spin–orbit coupling rest on a further run, with no atom moved. All the others leave it out.", "The hull is built from a list of measured and predicted phases of these elements, in the same method. Most of those were relaxed by a learned potential and then loosely by DFT, which in a few left the potential's cell as it was.", "A label such as Ra1 counts that element's sites, in the structure's order.", "The formation energy is relative to bcc Ra, black P (measured enthalpies usually start from red P or else from white P, which lies higher) and solid I₂.", "Our list of phases has no other structure of this formula, so none was compared.", "Nearly all the compounds of Ra from which the hull is built are copies of like elements' compounds, so a missing competing phase is likelier than usual.", "Radium has no stable isotope, so this crystal is radioactive.", "The gap in r²SCAN+rVV10 is typically 20 to 30% too narrow, by our tests."], "caution": "Some of these results are doubtful; see the notes after them.", "structure": {"cell": {"a": 6.49, "b": 7.051, "c": 12.312, "beta": 96.19}, "sites": [["Ra", "2e", 0.0746, 0.25, 0.3633], ["Ra", "2e", 0.2992, 0.25, 0.9519], ["P", "2e", 0.5039, 0.25, 0.5543], ["P", "2e", 0.8332, 0.25, 0.7748], ["P", "2e", 0.834, 0.25, 0.597], ["P", "4f", 0.3677, 0.5091, 0.2011], ["P", "4f", 0.3703, 0.0845, 0.6852], ["I", "2e", 0.8391, 0.25, 0.0879]], "relaxed_in": "r²SCAN+rVV10", "before_relaxation": {"source": "a guess, made by putting other elements into another crystal's structure, with its cell estimated from like compounds, by learned potentials and a fit to DFT's volumes", "space_group": "P2_1/m", "cell": {"a": 6.636, "b": 7.148, "c": 12.511, "beta": 95.76}, "sites": [["Ra", "2e", 0.1292, 0.25, 0.3773], ["Ra", "2e", 0.3013, 0.25, 0.943], ["P", "2e", 0.5713, 0.25, 0.555], ["P", "2e", 0.8313, 0.25, 0.7867], ["P", "2e", 0.886, 0.25, 0.6181], ["P", "4f", 0.3663, 0.5096, 0.2008], ["P", "4f", 0.4017, 0.0894, 0.6718], ["I", "2e", 0.8398, 0.25, 0.1]]}}, "values": {"formation_energy_eV_per_atom": -0.846, "energy_above_hull_meV_per_atom": 0, "cohesive_energy_eV_per_atom": 3.81, "band_gap_eV": 2.02, "gap_is_direct": false, "least_direct_gap_eV": 2.16, "density_g_per_cm3": 4.72, "volume_Å3_per_atom": 28.01, "magnetic_order": "none", "formation_energy_with_spin_orbit_eV_per_atom": -0.843, "band_gap_with_spin_orbit_eV": 2.01, "least_direct_gap_with_spin_orbit_eV": 2.16, "dimensions_of_bonding": 3, "is_polar": false, "nearest_neighbours_Å": {"P–P": 2.15, "Ra–P": 3.42, "Ra–I": 3.57}, "neighbours": {"Ra1": "8 P at 3.42 to 3.73 Å and 1 I at 3.57 Å [2 more P at 3.99 Å]", "Ra2": "7 P (2 at 3.46, 1 at 3.53 and 4 at 3.56 Å) and 4 I (1 at 3.58, 2 at 3.66 and 1 at 3.72 Å)", "P1": "3 P (1 at 2.15 and 2 at 2.24 Å) and 1 Ra at 3.45 Å", "P2": "3 P (2 at 2.18 and 1 at 2.19 Å) and 1 Ra at 3.53 Å", "P3 and P4": "2 P at 2.15 to 2.19 Å (98 to 99° apart) and 3 Ra at 3.42 to 3.60 Å", "P5": "3 P (1 at 2.15, 1 at 2.24 and 1 at 2.33 Å) and 2 Ra at 3.56 and 3.73 Å", "I": "5 Ra at 3.57 to 3.72 Å"}, "lowest_mixture_of_other_formulas": [{"formula": "Ra3P14", "space_group": "P2_1/c", "share_of_atoms": 0.85, "formation_energy_eV_per_atom": -0.589, "structure_is_by_analogy": true}, {"formula": "RaI2", "space_group": "Pnma", "share_of_atoms": 0.15, "formation_energy_eV_per_atom": -2.064, "structure_is_by_analogy": true}], "energy_above_that_mixture_meV_per_atom": -35}, "notes_on_the_results": {"notes": ["The crystal's relaxation moved far from the starting structure.", "Through its 8 P and 1 I, Ra1 shares a face with 1 Ra, edges with 4 Ra, and corners with 5 Ra. Through its 7 P and 4 I, Ra2 shares faces with 3 Ra, edges with 4 Ra, and corners with 7 Ra.", "No moments survive from a start with parallel spins.", "The band gap is indirect, from the zone-boundary point k = (0, 0, 0.5) to the zone-boundary point k = (0.5, 0.5, 0). The least direct gap lies at the zone-boundary point k = (0.5, 0, 0). Here k is in the reciprocal axes of the conventional cell."]}, "run_times": {"relaxation_and_ground_state": ["The learned potential PET-MAD, first guess at the structure, which DFT may not use (20 atoms): 12 s on 4 vCPUs (AMD EPYC).", "r²SCAN+rVV10 single point, 2 runs (20 atoms): 24 s (18 k-points, spin-polarised) and 32 s (72 k-points) on 16 vCPUs.", "r²SCAN+rVV10 single point (20 atoms, 12 k-points): 52 s on 4 vCPUs (Intel Xeon).", "r²SCAN+rVV10 relaxation (20 atoms, 18 k-points, 11 steps): 2.4 min on 16 vCPUs (Intel Xeon).", "r²SCAN+rVV10 single point with band energies, 2 runs (20 atoms, 16 k-points): 17 s (bands at 40 k-points) and 57 s (bands at 54 k-points) on 16 vCPUs.", "r²SCAN+rVV10+SOC single point with band energies (20 atoms, 12 k-points, bands at 13 k-points): 3.4 min on 16 vCPUs (Intel Xeon).", "Together these used 2.2 vCPU-hours."]}}